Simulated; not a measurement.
{"formula": "CaZn2P2", "space_group": "P-3m1", "property": "relaxed structure and ground state", "method": {"name": "r²SCAN", "program": "VASP 6.6.1", "in_general": "The crystal is relaxed with density functional theory in VASP, a plane-wave PAW code, using r²SCAN, a meta-GGA functional, with spin. DFT starts from a learned potential's guess (PET-MAD or PET-OMat) where that lies near the starting structure, and from the starting structure too where the guess goes far. A few collinear magnetic orders are tried wherever a moment survives, and the relaxation keeps the starting symmetry unless such an order lowers it. All this is at 0 K, for perfectly ordered crystals, without zero-point energy, spin–orbit coupling, a Hubbard U or long-range dispersion forces. VASP gives the energies, forces and stresses, and our own optimiser moves the atoms and the cell, with the stress corrected for the finite cutoff."}, "structure": {"cell": {"a": 4.012, "c": 6.811}, "sites": [["Ca", "1a", 0, 0, 0], ["Zn", "2d", "1/3", "2/3", 0.3668], ["P", "2d", "1/3", "2/3", 0.7367]], "relaxed_in": "r²SCAN", "starting_structure": "a measured one from the Crystallography Open Database", "before_relaxation": {"space_group": "P-3m1", "cell": {"a": 4.038, "c": 6.836}, "sites": [["Ca", "1a", 0, 0, 0], ["Zn", "2d", "1/3", "2/3", 0.3682], ["P", "2d", "1/3", "2/3", 0.7394]]}}, "values": {"volume_Å3_per_atom": 18.99, "density_g_per_cm3": 4.07, "formation_energy_eV_per_atom": -0.846, "cohesive_energy_eV_per_atom": 3.21, "band_gap_eV": 1.12, "least_direct_gap_eV": 1.43, "magnetic_order": "none"}, "measured": ["Measured at an unlisted temperature: a = 4.038 Å and c = 6.836 Å (Zeitschrift für Naturforschung B 32, 753, 1977; COD 7221217). The relaxed volume is 1.6% smaller. In the measured cell, the relaxed fractional coordinates put every atom within 0.02 Å of its measured place."], "notes_on_the_results": {"notes": ["Relaxed CaZn₂P₂: space group P-3m1, 5 atoms in the primitive cell, 18.99 Å³ per atom, 4.07 g/cm³", "Neighbours: Ca has 6 P at 2.93 Å [CaP₆ octahedron, angles 86 to 94°]. Zn has 4 P (3 at 2.42 and 1 at 2.52 Å) and 3 Zn at 2.94 Å [ZnP₄ tetrahedron]. P has 4 Zn (3 at 2.42 and 1 at 2.52 Å) and 3 Ca at 2.93 Å. The shortest Ca–Zn distance is 3.41 Å.", "Formation energy: −0.846 eV per atom, from fcc Ca (space group Fm-3m), hcp Zn (space group P6_3/mmc) and black P (space group Cmce; measured enthalpies usually start from red P or else from white P, which lies higher).", "Magnetism: no moments survive from a start with parallel spins.", "Band gap (r²SCAN): 1.12 eV, indirect, from Γ to M. The least direct gap is 1.43 eV, at Γ."]}, "run_times": {"this_calculation": ["VASP, r²SCAN single point, 2 runs (5 atoms): 28 s (75 k-points, spin-polarised, light settings) and 40 s (243 k-points) on 4 vCPUs (AMD EPYC).", "The learned potential PET-OMat, finite-difference Hessian to precondition DFT's relaxation, 2 runs (5 atoms): 10 s each on 4 vCPUs (Intel Xeon).", "VASP, r²SCAN relaxation, 2 runs (5 atoms, 3 steps): 69 s (75 k-points) and 3.2 min (243 k-points) on 4 vCPUs (AMD EPYC).", "VASP, r²SCAN single point with band energies (5 atoms, 144 k-points, bands at 94 k-points): 2.4 min on 4 vCPUs (AMD EPYC).", "Together these used 33 vCPU-minutes."]}}